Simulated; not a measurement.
{"formula": "KTlZnCl4", "space_group": "P2_1/m", "property": "refractive index and optical absorption", "method": {"name": "r²SCAN+rVV10 by independent particles, moved to HSE06's gap, without excitons, local fields, phonons or spin–orbit coupling", "program": "dft", "known_error": "In our tests on 54 crystals with direct gaps over 1.2 eV, it missed the refractive index measured below the gap by 3% on average, while Abbe numbers were about a quarter too high, and absorption near the edge was often only half the measured."}, "notes": ["If p, d or f levels of Tl form a band edge, spin–orbit coupling mixes them, which can shrink the spread between polarisations.", "The onsets share the error of HSE06's gap. In our tests on ten halides of Tl or Pb, HSE06 without spin–orbit coupling missed the measured gap by 0.3 eV on average, either way.", "In our tests on five halides of Tl or Pb, HSE06's gap with the coupling was 0.4 to 1.0 eV narrower than the measured one.", "Coordinates of k are in the reciprocal axes of the conventional cell.", "The remaining notes are on the crystal's structure and ground state.", "Without spin–orbit coupling, the gap in r²SCAN+rVV10 of a halide of Tl or Pb is typically about 10% too narrow.", "With spin–orbit coupling a gap in r²SCAN+rVV10 is usually too narrow, so it needn't be nearer the real one than the gap without."], "caution": "Some of these results are doubtful; see the notes after them.", "structure": {"cell": {"a": 6.621, "b": 6.919, "c": 8.961, "beta": 110.05}, "sites": [["K", "2e", 0.1983, 0.25, 0.0359], ["Tl", "2e", 0.2991, 0.25, 0.5835], ["Zn", "2e", 0.7981, 0.25, 0.2168], ["Cl", "2e", 0.575, 0.25, 0.3556], ["Cl", "2e", 0.6277, 0.25, 0.9495], ["Cl", "4f", -0.0237, 0.494, 0.7239]], "relaxed_in": "r²SCAN+rVV10", "starting_structure": "a calculated one from the Alexandria database"}, "values": {"refractive_index_at_long_wavelengths": 1.8, "electronic_permittivity": 3.23, "refractive_index_at_589_nm": 1.83, "refractive_index_at_589_nm_by_polarisation": {"along b": 1.81, "perpendicular to the bc plane": 1.82, "along c": 1.86}, "birefringence_at_long_wavelengths": 0.043, "birefringence_at_589_nm": 0.048, "abbe_number": 32, "onset_of_direct_absorption_at_1_per_μm_eV": 5.52, "onset_above_band_gap_eV": 0.17, "onset_of_direct_absorption_at_10_per_μm_eV": 5.75, "direct_absorption_at_589_nm_per_μm": 0, "efficiency_of_an_ideal_solar_cell_0.5_μm_thick_by_direct_absorption_percent": 0.0}, "ground_state": {"method": "r²SCAN+rVV10", "program": "dft", "energy_above_hull_meV_per_atom": 4, "magnetic_order": "none"}, "notes_on_the_results": {"notes": ["Every transition is moved up by 0.68 eV, which makes the least direct gap 5.52 eV, as in HSE06. The band gap in HSE06 is 5.35 eV, and without phonons nothing is absorbed between the two.", "The transition across r²SCAN+rVV10's least direct gap, at the zone-boundary point k = (0, 0, 0.5), is allowed: its Kane energy 2|p|²/m is 3.00 eV, as a mean over polarisations.", "Some polarisation reaches 1 per μm at 5.52 eV, and at 5.79 eV all of them do, a spread of 0.27 eV. The first polarisation lies at 3° from c and the last nearly perpendicular to the bc plane, 85° apart.", "Up to 13 eV, the mean ε₂, smoothed by 0.1 eV, has peaks of 5.0 at 6.6 eV and 4.4 at 10.2 eV.", "Spin–orbit coupling, which is left out, narrows the least direct gap by 0.29 eV, and may move the onsets by as much."]}, "run_times": {"this_property": ["HSE06 single point with band energies (14 atoms, 18 k-points, bands at 9 k-points): 31 s on 16 vCPUs (Intel Xeon).", "r²SCAN+rVV10 single point with independent-particle optics (14 atoms, 48 k-points, 24-point k-mesh for the optics, 131 bands, k·p interpolation between the k-points): 1.8 min on 4 vCPUs (Intel Xeon).", "r²SCAN+rVV10 single point with independent-particle optics (14 atoms, 48 k-points, 1 k-point for the optics, 39 empty bands): 92 s on 4 vCPUs (Intel Xeon).", "Together these used 22 vCPU-minutes."]}}